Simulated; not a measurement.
{"formula": "Y6Rh5Au", "space_group": "Cmmm", "property": "orbital make-up of the electronic states", "method": {"name": "r²SCAN, with Löwdin's projections of the states", "program": "our DFT code", "known_error": "In our tests on 61 crystals, our DFT code and VASP agreed within 0.05 eV on a centre and 1 point on a share nine times in ten, but another choice of orbitals often changes a share by 10 to 60% of itself, and typically moves a centre by 0.1 eV, or by 0.3 for an early metal's d and 0.7 for a metal's p."}, "notes": ["Our DFT code projects the states on free atoms' orbitals, made orthogonal by Löwdin's method, and our own script averages over energy, so counts and shares are approximate.", "A shell's centre is the mean energy of the middle 80% of its filled states, over all its element's atoms, and its marks are the means around their 10% and 90% points. Its count includes its share of the bonds, so a formally empty shell has one too.", "Energies are from the Fermi level, and states are counted down to −12 eV, or −17 for Y 4d. A shell may have gaps between its marks, so its centre is a mean and needn't be a level. Weight in a distant band can pull a mark far out, and the centre too.", "Densities of states are of both spins, and are converged to about 5%, except beside narrow peaks and in dips. Those at the Fermi level are averaged over about 0.1 eV, so beside a steep edge they take in its tail.", "The rest of the states lies in shells that aren't named, such as most elements' outer s, or in no orbital, as between the atoms. Most metals' empty p shells aren't projected on, so their neighbours' counts and shares take in part of that weight.", "The d shell of Y is wide enough to take in part of the neighbours' states, so its weight in the filled states and at the Fermi level can be too high.", "These states are calculated without spin–orbit coupling, which would split Au 5d."], "values": {"filled_shells": {"Y 4d": {"electrons_per_atom": 2.0, "centre_eV": -2.51, "lower_mark_eV": -4.4, "upper_mark_eV": -0.6}, "Rh 4d": {"electrons_per_atom": 8.4, "centre_eV": -2.43, "lower_mark_eV": -3.4, "upper_mark_eV": -1.4}, "Au 5d": {"electrons_per_atom": 9.5, "centre_eV": -5.44, "lower_mark_eV": -5.5, "upper_mark_eV": -4.6}}, "states_at_the_fermi_level_per_eV_per_atom": 0.53, "mean_states_per_eV_per_atom_in_ranges_from_the_fermi_level": {"−1.5 to 0 eV": 0.48, "−0.3 to 0 eV": 0.46, "0 to 0.3 eV": 0.55, "0 to 1.5 eV": 0.68}, "shares_at_the_fermi_level_percent": {"Rh 4d": 39, "Y 4d": 38, "Au 5d": 1, "the rest": 22}, "states_at_the_fermi_level_per_eV_per_atom_of_its_element": {"Y 4d": 0.4, "Rh 4d": 0.5, "Au 5d": 0.091}}, "structure": {"cell": {"a": 4.878, "b": 14.622, "c": 6.883}, "sites": [["Y", "4k", 0, 0, 0.2433], ["Y", "8n", 0, 0.3306, 0.2475], ["Rh", "2b", 0.5, 0, 0], ["Rh", "4i", 0, 0.1664, 0], ["Rh", "4j", 0, 0.1674, 0.5], ["Au", "2c", 0.5, 0, 0.5]], "relaxed_in": "r²SCAN", "starting_structure": "a calculated one from the Alexandria database"}, "ground_state": {"method": "r²SCAN", "program": "our DFT code", "energy_above_hull_meV_per_atom": 20, "magnetic_order": "none"}, "notes_on_the_results": {"notes": ["Within 1.5 eV of the Fermi level the density of states, per eV and atom and averaged over about 0.1 eV, is highest (0.89) at the upper end of that range. Within 1.5 eV of the Fermi level it is lowest (0.31) at −0.45 eV."]}, "run_times": {"this_property": ["Our DFT code, r²SCAN single point with density of states (12 atoms, 320 k-points, 1,960-point k-mesh for the density of states): 51 s on 16 vCPUs (AMD EPYC)."]}}